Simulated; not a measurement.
{"material": "amorphous SiO₂/largely crystalline HfO₂ with an oxide layer of 75% Th and 25% B", "family": "dipole layers between amorphous silica and largely crystalline hafnia", "design": {"dopant": "B", "codopant": "Th", "share": 75}, "added_cations_1e14_per_cm2": {"B": 1.81, "Th": 5.44}, "method": "Learned potentials made this structure. NEP89 quenched the two films, and PET-MAD relaxed them, and then, with every mass set to 25 u, melted the middle of the stack at 5000 K, held it at 3200 K for 4.5 ps, cooled it to 1400 K in 9 ps and then to 100 K, and relaxed it. r²SCAN at 500 eV (PAW, Γ point, dipole correction) then relaxed it for up to 12 steps, towards 0.12 eV/Å. Atoms tagged 0 stayed where the potentials put them, and those tagged 2 moved as one body. The undoped stacks' and crystalline oxides' values were calculated beforehand in the DFT code, with the same PAW files. A threshold shift is the vacuum step of a blank, which is the same stack with a layer of HfO₂, less this stack's.", "check_against_measurements": "This method missed its check: for six elements, differences between mean shifts were 0.32 V off, where 0.25 was allowed and predicting no change gives 0.44. That supports a large change's direction, and not its size. The other quantities are unchecked. No measured shift was compared for B. No measured shift was compared for Th.", "limits": "There is no silicon channel, gate metal or fixed charge, and the layer was put at the interface by hand. The potentials have no explicit long-range electrostatics. PET-MAD's energies favour large dipoles more than r²SCAN's do, so it probably exaggerates differences between layers. The slab's free faces can set its gap. The melt's height is fixed by an assumed volume for each oxide, which the added thickness mostly repeats.", "note": "This is one small glass. Its step scatters from glass to glass by 0.6 to 1.2 V, depending on the layer, so only the mean of many is a prediction. A state's shares are as the DFT code divides it among the atoms, and another division would give other shares.", "zero_of_the_shifts": "The blank only adds HfO₂ to HfO₂, which should shift nothing, yet its vacuum step lies 0.26 ± 0.05 V from that of the stack with no layer, for an unknown cause. So the zero of these shifts is unsure by about that much, and those from the blank were mostly more negative than the measured ones.", "threshold_shift_of_all_cells_V": {"mean": -0.376, "standard_error": 0.064, "cells": 128, "mean_from_the_stack_with_no_layer": -0.111}, "r2SCAN": {"vacuum_step_hafnia_less_silica_eV": 0.125, "slab_gap_eV": 3.769, "highest_filled_state_shares": {"O": 0.95, "Si": 0.0, "Hf": 0.05, "B": 0.0, "Th": 0.0}, "lowest_empty_state_shares": {"O": 0.55, "Si": 0.13, "Hf": 0.03, "B": 0.0, "Th": 0.28}, "threshold_shift_V": -1.77, "largest_force_left_eV_per_angstrom": 0.059, "dopants": {"B": {"effective_coordination_number": 2.9, "oxygen_bond_angstrom": 1.379, "share_of_its_oxygens_on_Si": 0.0, "share_of_its_oxygens_on_Hf": 0.33}, "Th": {"effective_coordination_number": 5.93, "oxygen_bond_angstrom": 2.344, "share_of_its_oxygens_on_Si": 0.27, "share_of_its_oxygens_on_Hf": 0.54}}, "Si_O_Si_bridges": 45, "oxygens_on_one_Si": 6, "O_O_bonds": 0}, "structure_from_the_learned_potentials": {"cell_angstrom": [10.5, 10.5, 29.0], "elements": "O Si Si O O Si Si O O Si O O Si O O O O O Si O O O O O O O O O Si O O Si O O O Si Si O O O Si O O O Si O O Si O O Si Si Si O Si O O O O Si O O Si Si Si O Si Si O O O O O O Hf O Hf Hf O O O O Hf Hf O Hf O O O O O O Hf Hf O O Hf Hf O O Hf O O Hf Hf O O O O Hf Hf O O Hf O O Hf O O O O O Hf O O Hf O Hf O Hf O O O O Hf O O O Hf O O O O Hf B O O O O O Th O O Th O Th Th Th O Th O O O B O O O", "tags": "01110100000101101000111101010101000000001111011110100011100101011101100111221122212122111222121122112212222111121121112212121211122222121122112111111111111111111111111", "positions_angstrom": [[0.079, 10.281, 7.605], [9.147, 2.064, 10.798], [7.807, 5.798, 10.377], [1.054, 3.465, 9.707], [1.404, 2.57, 7.402], [7.128, 3.541, 8.941], [5.028, 10.358, 6.97], [2.867, 2.865, 5.291], [10.083, 4.404, 7.625], [9.795, 4.608, 6.014], [2.537, 8.238, 8.374], [8.427, 2.968, 9.684], [1.362, 2.436, 5.78], [1.853, 9.742, 12.252], [3.087, 0.625, 9.953], [9.0, 10.304, 5.446], [7.314, 7.34, 10.411], [5.268, 10.115, 8.549], [1.043, 3.939, 8.201], [8.203, 4.44, 5.662], [8.549, 9.303, 9.286], [4.37, 4.18, 11.957], [2.0, 2.094, 11.952], [1.048, 9.334, 9.864], [4.459, 1.349, 6.666], [9.6, 8.213, 11.433], [0.972, 0.906, 5.39], [3.873, 9.048, 10.697], [0.024, 10.211, 5.968], [6.63, 7.468, 19.474], [4.045, 9.175, 6.437], [5.892, 3.775, 11.541], [6.815, 3.069, 7.446], [0.403, 8.743, 5.447], [2.076, 5.134, 7.806], [9.358, 0.05, 8.658], [3.682, 5.298, 8.028], [0.218, 3.483, 5.253], [10.279, 6.094, 5.564], [7.656, 1.917, 5.327], [3.362, 5.327, 11.279], [1.161, 5.4, 15.544], [10.112, 2.961, 11.732], [1.906, 4.717, 11.675], [0.621, 7.326, 6.187], [3.8, 5.395, 9.687], [6.375, 3.103, 12.907], [4.558, 10.381, 10.002], [5.607, 0.597, 11.026], [2.228, 7.192, 5.976], [6.791, 0.4, 12.118], [4.264, 2.882, 6.137], [7.805, 0.562, 6.191], [8.265, 0.832, 7.736], [2.344, 9.842, 10.735], [5.943, 3.189, 10.024], [7.416, 5.15, 8.954], [6.435, 10.212, 6.187], [4.238, 3.925, 7.395], [10.409, 6.794, 11.484], [4.31, 6.599, 7.275], [1.01, 6.839, 10.246], [3.308, 7.849, 6.985], [1.196, 3.279, 11.31], [1.113, 7.93, 9.039], [9.88, 0.93, 9.911], [7.058, 3.302, 5.875], [8.253, 8.634, 10.709], [3.697, 6.64, 12.166], [5.545, 3.432, 5.258], [0.199, 7.421, 7.771], [8.085, 1.353, 11.8], [4.259, 7.207, 20.118], [9.749, 0.311, 14.614], [4.176, 3.72, 22.221], [0.294, 3.723, 23.696], [5.204, 8.966, 19.532], [2.628, 5.695, 17.152], [5.592, 5.475, 21.738], [3.062, 5.47, 21.933], [2.736, 0.218, 23.744], [9.413, 8.405, 15.145], [6.84, 1.969, 23.322], [5.473, 5.581, 19.604], [8.314, 5.47, 21.934], [6.841, 8.968, 23.322], [2.68, 0.955, 16.12], [1.926, 1.255, 18.971], [9.697, 5.62, 17.853], [7.986, 7.218, 23.745], [5.545, 3.723, 23.693], [5.589, 1.973, 21.736], [8.303, 7.156, 18.504], [1.591, 8.967, 23.323], [0.487, 6.685, 12.97], [1.773, 6.659, 18.604], [1.591, 5.469, 23.324], [4.178, 7.22, 22.223], [3.609, 9.673, 14.219], [1.03, 9.334, 14.854], [1.591, 1.969, 23.322], [0.295, 0.222, 23.695], [5.065, 8.838, 17.457], [9.428, 3.72, 22.222], [9.427, 7.221, 22.222], [0.294, 7.224, 23.698], [0.34, 1.974, 21.738], [6.721, 5.191, 11.444], [5.818, 8.384, 14.781], [5.414, 7.162, 16.334], [8.565, 3.757, 18.056], [3.063, 8.969, 21.934], [9.498, 0.392, 20.032], [4.845, 3.592, 14.363], [7.986, 0.218, 23.744], [9.689, 1.933, 17.858], [8.289, 0.314, 18.281], [4.696, 3.704, 20.01], [2.736, 7.216, 23.746], [3.062, 1.971, 21.932], [5.395, 5.671, 14.551], [8.313, 8.97, 21.933], [2.775, 2.256, 17.563], [2.737, 3.719, 23.747], [4.646, 1.746, 17.797], [9.426, 0.22, 22.22], [4.307, 0.206, 20.129], [5.559, 1.802, 19.597], [7.411, 0.581, 16.412], [4.176, 0.22, 22.221], [5.544, 0.224, 23.694], [0.342, 5.474, 21.739], [8.313, 1.971, 21.932], [5.544, 7.223, 23.697], [0.427, 5.615, 19.542], [0.341, 8.973, 21.738], [9.611, 6.997, 20.069], [7.285, 5.074, 18.908], [6.841, 5.469, 23.323], [5.591, 8.973, 21.739], [6.659, 10.439, 19.348], [8.806, 8.953, 17.972], [7.987, 3.719, 23.746], [0.225, 1.85, 19.628], [10.154, 9.51, 14.896], [8.009, 6.448, 13.491], [4.612, 5.714, 17.709], [6.003, 2.629, 15.529], [3.057, 3.998, 15.635], [9.32, 5.685, 10.904], [9.242, 6.217, 15.245], [9.871, 3.76, 19.879], [7.301, 9.36, 11.806], [8.104, 1.926, 14.848], [3.982, 1.86, 14.021], [1.872, 0.993, 13.941], [4.999, 0.255, 15.627], [2.395, 7.868, 13.878], [1.843, 4.025, 18.154], [6.07, 7.161, 13.018], [8.54, 3.866, 16.027], [7.311, 2.351, 18.792], [7.419, 6.735, 16.617], [1.674, 4.144, 15.188], [1.007, 3.14, 14.636], [6.526, 0.485, 13.685], [3.342, 7.107, 15.811]]}, "structure_after_r2SCAN": {"cell_angstrom": [10.5, 10.5, 29.0], "elements": "O Si Si O O Si Si O O Si O O Si O O O O O Si O O O O O O O O O Si O O Si O O O Si Si O O O Si O O O Si O O Si O O Si Si Si O Si O O O O Si O O Si Si Si O Si Si O O O O O O Hf O Hf Hf O O O O Hf Hf O Hf O O O O O O Hf Hf O O Hf Hf O O Hf O O Hf Hf O O O O Hf Hf O O Hf O O Hf O O O O O Hf O O Hf O Hf O Hf O O O O Hf O O O Hf O O O O Hf B O O O O O Th O O Th O Th Th Th O Th O O O B O O O", "tags": "01110100000101101000111101010101000000001111011110100011100101011101100111221122212122111222121122112212222111121121112212121211122222121122112111111111111111111111111", "positions_angstrom": [[0.079, 10.281, 7.605], [9.109, 2.092, 10.778], [7.746, 5.825, 10.293], [1.006, 3.475, 9.701], [1.404, 2.57, 7.402], [7.1, 3.56, 8.93], [5.028, 10.358, 6.97], [2.867, 2.865, 5.291], [10.083, 4.404, 7.625], [9.795, 4.608, 6.014], [2.537, 8.238, 8.374], [8.407, 2.998, 9.661], [1.362, 2.436, 5.78], [1.748, 9.828, 12.175], [3.032, 0.67, 9.833], [9.0, 10.304, 5.446], [7.257, 7.367, 10.317], [5.268, 10.115, 8.549], [1.043, 3.939, 8.201], [8.203, 4.44, 5.662], [8.542, 9.283, 9.215], [4.308, 4.195, 11.916], [1.957, 2.087, 11.882], [1.002, 9.366, 9.806], [4.459, 1.349, 6.666], [9.524, 8.229, 11.388], [0.972, 0.906, 5.39], [3.8, 9.129, 10.692], [0.024, 10.211, 5.968], [6.504, 7.543, 19.232], [4.045, 9.175, 6.437], [5.824, 3.796, 11.481], [6.815, 3.069, 7.446], [0.403, 8.743, 5.447], [2.076, 5.134, 7.806], [9.358, 0.05, 8.658], [3.682, 5.298, 8.028], [0.218, 3.483, 5.253], [10.279, 6.094, 5.564], [7.656, 1.917, 5.327], [3.306, 5.345, 11.249], [1.073, 5.518, 15.413], [10.06, 2.994, 11.721], [1.851, 4.743, 11.651], [0.621, 7.326, 6.187], [3.792, 5.404, 9.67], [6.338, 3.169, 12.849], [4.498, 10.433, 9.96], [5.53, 0.678, 10.968], [2.228, 7.192, 5.976], [6.716, 0.44, 12.046], [4.264, 2.882, 6.137], [7.805, 0.562, 6.191], [8.265, 0.832, 7.736], [2.274, 9.936, 10.679], [5.893, 3.189, 9.97], [7.382, 5.166, 8.869], [6.435, 10.212, 6.187], [4.238, 3.925, 7.395], [10.328, 6.807, 11.441], [4.31, 6.599, 7.275], [0.977, 6.873, 10.247], [3.308, 7.849, 6.985], [1.154, 3.296, 11.304], [1.105, 7.944, 9.032], [9.842, 0.937, 9.919], [7.058, 3.302, 5.875], [8.195, 8.652, 10.64], [3.636, 6.684, 12.076], [5.545, 3.432, 5.258], [0.199, 7.421, 7.771], [8.014, 1.396, 11.752], [4.127, 7.275, 19.833], [9.666, 0.431, 14.346], [4.052, 3.788, 21.939], [0.17, 3.791, 23.414], [5.077, 9.042, 19.29], [2.487, 5.906, 17.007], [5.467, 5.543, 21.456], [2.937, 5.538, 21.651], [2.611, 0.287, 23.462], [9.022, 8.561, 14.689], [6.715, 2.038, 23.04], [5.362, 5.655, 19.35], [8.189, 5.539, 21.651], [6.716, 9.037, 23.04], [2.43, 1.177, 16.075], [1.862, 1.527, 18.828], [9.577, 5.727, 17.6], [7.861, 7.287, 23.463], [5.42, 3.791, 23.411], [5.464, 2.041, 21.454], [8.185, 7.247, 18.285], [1.466, 9.036, 23.041], [0.378, 6.683, 12.928], [1.574, 6.912, 18.367], [1.466, 5.537, 23.042], [4.053, 7.289, 21.94], [3.346, 9.865, 14.26], [0.762, 9.272, 14.71], [1.466, 2.038, 23.039], [0.17, 0.291, 23.413], [4.956, 8.952, 17.207], [9.303, 3.788, 21.939], [9.302, 7.29, 21.94], [0.169, 7.293, 23.416], [0.215, 2.042, 21.456], [6.626, 5.214, 11.309], [5.557, 8.451, 14.53], [5.309, 7.232, 16.128], [8.453, 3.861, 17.821], [2.938, 9.037, 21.651], [9.395, 0.462, 19.748], [4.742, 3.675, 14.3], [7.861, 0.287, 23.462], [9.572, 2.019, 17.561], [8.191, 0.374, 18.032], [4.552, 3.77, 19.709], [2.611, 7.285, 23.464], [2.938, 2.04, 21.65], [5.227, 5.754, 14.435], [8.188, 9.039, 21.651], [2.713, 2.52, 17.426], [2.612, 3.788, 23.465], [4.554, 1.844, 17.546], [9.302, 0.289, 21.938], [4.191, 0.283, 19.846], [5.473, 1.867, 19.34], [7.296, 0.653, 16.181], [4.051, 0.289, 21.938], [5.419, 0.293, 23.412], [0.217, 5.543, 21.457], [8.188, 2.039, 21.65], [5.419, 7.292, 23.415], [0.34, 5.702, 19.282], [0.216, 9.042, 21.455], [9.472, 7.067, 19.819], [7.155, 5.167, 18.618], [6.716, 5.537, 23.041], [5.466, 9.042, 21.456], [6.548, 10.51, 19.075], [8.702, 9.02, 17.681], [7.862, 3.787, 23.464], [0.082, 1.959, 19.359], [9.902, 9.566, 14.599], [7.88, 6.319, 13.337], [4.483, 5.812, 17.478], [5.961, 2.777, 15.428], [2.918, 4.08, 15.612], [9.259, 5.708, 10.817], [9.166, 6.317, 15.07], [9.707, 3.846, 19.613], [7.216, 9.412, 11.68], [8.019, 2.059, 14.684], [3.851, 1.973, 14.007], [1.692, 1.066, 13.944], [4.891, 0.349, 15.549], [2.304, 7.999, 13.76], [1.676, 4.279, 18.089], [6.003, 7.174, 12.867], [8.49, 4.033, 15.77], [7.216, 2.434, 18.544], [7.298, 6.853, 16.375], [1.566, 4.256, 15.085], [0.906, 3.283, 14.472], [6.406, 0.539, 13.589], [3.204, 7.256, 15.662]]}, "run_times": ["melt and quench of 2 cells with the learned potential PET-MAD, 64 runs (167 atoms): 2,367 to 5,486 s each on 4 vCPUs (AMD EPYC, Intel Xeon).", "r²SCAN relaxation, 128 runs (167 atoms): 151 to 1,305 s each on 16 vCPUs (AMD EPYC, Intel Xeon).", "HSE06 single point, 4 runs (167 atoms): 779 to 1,494 s each on 16 vCPUs (AMD EPYC, Intel Xeon)."]}